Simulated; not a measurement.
{"formula": "Cu2HgSiTe2Se2", "space_group": "C2", "property": "point defect", "of": {"defect": "Cu vacancy"}, "method": {"name": "HSE06 supercell at one k-point, with the atoms held where r²SCAN+rVV10 left them after a search in PBEsol, and corrected for its size", "program": "VASP 6.6.1, with our DFT code for the band gap and the permittivities, and pydefect 0.10.1 for the correction"}, "notes": ["A shallow level's depth isn't the hybrid's own, since the model takes its mass and permittivity from the study in r²SCAN.", "The remaining notes are on the crystal's structure and ground state.", "r²SCAN+rVV10 puts Cu's and Ag's filled d levels too high, so such a compound's gap is typically 0.6 to 1.1 eV too narrow, and can close."], "caution": "Some of these results are doubtful; see the notes after them.", "structure": {"cell": {"a": 12.661, "b": 5.932, "c": 5.909, "beta": 116.7}, "sites": [["Cu", "4c", 0.2499, 0, 0.2774], ["Hg", "2a", 0, 0.507, 0], ["Si", "2b", 0, 0.0332, 0.5], ["Te", "4c", 0.1391, 0.7859, 0.8607], ["Se", "4c", 0.1297, 0.2366, 0.4011]], "relaxed_in": "r²SCAN+rVV10", "starting_structure": "a calculated one from the Open Quantum Materials Database"}, "values": {"host_band_gap_eV": 0.84, "stable_charges": [0, -1], "transition_levels": [{"charges": "0/-1", "above_valence_band_eV": 0.02, "below_conduction_band_eV": 0.82, "kind": "shallow acceptor"}]}, "ground_state": {"method": "r²SCAN+rVV10", "program": "our DFT code", "energy_above_hull_meV_per_atom": 31, "magnetic_order": "none"}, "notes_on_the_results": {"notes": ["Charges from +1 to −1 were calculated, in a supercell of 48 atoms whose images lie 11.0 Å apart. There, at one mean-value k-point, away from Γ, VASP relaxed six defect structures with PBEsol, and then, with r²SCAN+rVV10, the best at each charge that the defect held. A relaxation stops, often at its first step in the second functional, once it is predicted to gain under 4 meV more in the first or 8 meV in the second, and that gain is counted. One that runs out of steps may have up to 50 meV left. The size correction (after Kumagai and Oba) uses a static permittivity of 12.4 to 15.8 by axis, from our DFT code's perturbation theory with r²SCAN. That functional gives this crystal a direct gap of only 0.25 eV, so the permittivity is a rough one, from a coarse k-mesh that avoids the points of high symmetry.", "VASP then ran HSE06 on two of the defect's structures and on the perfect cell, with the atoms held. Those are the states that were stable in r²SCAN or might become so, and the hybrid hasn't tested any other charge. The valence-band top is the perfect cell's highest level, moved by r²SCAN's step from its k-point to the true top, and the gap of 0.8 eV is HSE06's by our DFT code. These values leave out spin–orbit coupling, which narrows the ground state's gap by 0.06 eV.", "As the Fermi level rises through the gap, the defect's charge goes from 0 to −1. (0/−1) is shallow: no deeper state of its hole was found, and a hydrogen-like model with a calculated band mass of 0.32 free-electron masses binds it by roughly 0.02 eV. No positive state was found to be stable in the gap.", "Counting from the valence-band top, the study from r²SCAN+rVV10's energies, in the same gap, has (0/−1) shallow, about 0.02 eV from the valence-band top by a hydrogen-like model.", "At a charge of −1, its 2 nearest Se (at first 2.41 Å away) move about 0.1 Å inwards, and its 2 nearest Te (at first 2.56 Å away) move about 0.15 Å inwards.", "In HSE06 some of the charge is in a band at a charge of 0, so that state is left out.", "These further numbers aren't settled. A state at a charge of 0 isn't counted, since some of the charge is in a band. If it is counted, then by HSE06's own states, at 0 and −1, (0/−1) lies 0.09 eV inside the valence band. The energy of so spread a hole depends on the cell. At its one k-point, the perfect crystal's highest filled level lies 0.31 eV below the valence-band top, and the hole gains up to 0.11 eV by exchange with itself."], "on_the_method": {"known_error": "This sort of defect wasn't checked systematically, but donors' levels deeper than 0.1 eV were 0.3 eV from measured ones on average, and anion vacancies' 0.5 eV."}}, "run_times": {"this_property": ["Our DFT code, r²SCAN single point, 2 runs (8 atoms): 9 s (48 k-points) and 23 s (200 k-points) on 4 vCPUs (AMD EPYC).", "Our DFT code, r²SCAN single point with band energies (8 atoms, 135 k-points, bands at 172 k-points): 20 s on 16 vCPUs (AMD EPYC).", "Our DFT code, r²SCAN single point with band energies (8 atoms, 135 k-points, bands at 5 k-points): 14 s on 4 vCPUs (AMD EPYC).", "Our DFT code, HSE06 single point with band energies, 2 runs (8 atoms, 75 k-points): 95 s (bands at 1 k-point) and 2.4 min (bands at 5 k-points) on 16 vCPUs (AMD EPYC).", "Our DFT code, HSE06 single point (8 atoms, 75 k-points): 59 s on 16 vCPUs (AMD EPYC).", "Our DFT code, r²SCAN single point with band energies (8 atoms, 5×5×5 k-mesh, bands at 4 k-points): 13 s on 4 vCPUs (AMD EPYC 9R45).", "Our DFT code, r²SCAN DFPT permittivity and Born charges with their ground state (8 atoms, 50 k-points): 7.2 min on 4 vCPUs (AMD EPYC 9R45).", "Our DFT code, r²SCAN DFPT Γ-point phonons with their ground state (8 atoms, 50 k-points): 57 min on 4 vCPUs (Intel Xeon 6975P-C).", "pydefect, finite-size charge corrections, 6 runs: 2 to 3 s each on 4 vCPUs, summing to 13 s.", "Its runs, timed or not, include those on the perfect crystal, and the semilocal search for the defect's structures."]}}